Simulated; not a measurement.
{"formula": "Ti2MoRh", "space_group": "P4/mmm", "property": "relaxed structure and formation energy", "method": {"name": "r²SCAN", "program": "our DFT code", "known_error": "On alloys and other crystals with few anions or none in our tests, it missed measured formation enthalpies by 0.05 eV per atom and volumes by 1.5% on average. Its competing phases and elements may have used one too. Put on one zero, their energies agreed within 0.13 meV per atom in nine of ten, but about one magnetic run in fifty ended in another state."}, "notes": ["A learned potential took the relaxation's first steps, and DFT finished it. No distortion of lower symmetry was looked for, except any that an order of spins or orbitals brings, so the crystal may be unstable against one.", "The hull is built from a list of measured and predicted phases of these elements, in the same method. Most of those were relaxed by a learned potential and then loosely by DFT, which in a few left the potential's cell as it was.", "In our tests the cohesive energies of 22 transition metals missed by 0.4 eV per atom on average, and a compound carries its elements' errors in proportion.", "The states at the Fermi level are averaged over about 0.1 eV.", "The formation energy is relative to ω-Ti (lower in r²SCAN than its usual form), bcc Mo and fcc Rh."], "structure": {"cell": {"a": 4.416, "c": 3.086}, "sites": [["Ti", "2e", 0, 0.5, 0.5], ["Mo", "1a", 0, 0, 0], ["Rh", "1c", 0.5, 0.5, 0]], "relaxed_in": "r²SCAN", "before_relaxation": {"source": "a calculated one from the Open Quantum Materials Database", "space_group": "P4/mmm", "cell": {"a": 4.424, "c": 3.092}, "sites": [["Ti", "2e", 0, 0.5, 0.5], ["Mo", "1a", 0, 0, 0], ["Rh", "1c", 0.5, 0.5, 0]]}}, "values": {"formation_energy_eV_per_atom": -0.547, "energy_above_hull_meV_per_atom": 16, "cohesive_energy_eV_per_atom": 5.66, "band_gap_eV": 0.0, "states_at_fermi_level_per_eV_per_atom": 0.61, "unenhanced_sommerfeld_coefficient_mJ_per_K2_per_mol_of_atoms": 1.44, "density_g_per_cm3": 8.13, "volume_Å3_per_atom": 15.04, "magnetic_order": "none", "dimensions_of_bonding": 3, "is_polar": false, "nearest_neighbours_Å": {"Ti–Mo": 2.69, "Ti–Rh": 2.69}, "neighbours": {"Ti": "4 Mo at 2.69 Å, 4 Rh at 2.69 Å and 6 Ti (2 at 3.09 and 4 at 3.12 Å)", "Mo": "8 Ti at 2.69 Å, 2 Mo at 3.09 Å and 4 Rh at 3.12 Å", "Rh": "8 Ti at 2.69 Å, 2 Rh at 3.09 Å and 4 Mo at 3.12 Å"}, "lowest_mixture_of_other_formulas": [{"formula": "Ti8Mo3Rh5", "space_group": "I4/mmm", "share_of_atoms": 0.667, "formation_energy_eV_per_atom": -0.672, "structure_is_from": "our own calculations"}, {"formula": "Ti2Mo2Rh", "space_group": "I4/mmm", "share_of_atoms": 0.208, "formation_energy_eV_per_atom": -0.499, "structure_is_by_analogy": true}, {"formula": "Ti2Mo", "space_group": "C2/m", "share_of_atoms": 0.125, "formation_energy_eV_per_atom": -0.087, "structure_is_by_analogy": true}], "energy_above_that_mixture_meV_per_atom": 16}, "notes_on_the_results": {"notes": ["An estimate puts this formula's other structure higher. It rests on a stored DFT result in VASP's r²SCAN, shifted by a fit to the scale of our DFT code's r²SCAN. Only the shift depends on a structure that a learned potential relaxed. The nearest is in space group Fm-3m, and is estimated to lie about 10 meV per atom higher.", "The relaxed crystal is itself among the listed phases, one from OQMD.", "No lower state came from starting with parallel or opposed spins."]}, "run_times": {"relaxation_and_ground_state": ["The learned potential PET-MAD, first guess at the structure, which DFT may not use (4 atoms): 10 s on 4 vCPUs (AMD EPYC).", "Our DFT code, r²SCAN single point, 11 runs: from 7 s (4 atoms, 504 k-points, light settings) to 19 s (8 atoms, 252 k-points, spin-polarised, light settings) on 4 vCPUs, summing to 2.3 min.", "Our DFT code, r²SCAN relaxation (4 atoms, 588 k-points, 5 steps): 7 s on 4 vCPUs (Intel Xeon).", "Our DFT code, r²SCAN relaxation (4 atoms, 3,388 k-points, 5 steps): 9 s on 16 vCPUs (AMD EPYC).", "Our DFT code, r²SCAN single point with band energies (4 atoms, 784 k-points, bands at 328 k-points): 14 s on 4 vCPUs (Intel Xeon).", "Together these used 14 vCPU-minutes."]}}